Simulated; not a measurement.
{"formula": "Ti2O3", "space_group": "Pnma", "property": "effective masses", "method": {"name": "r²SCAN+U without spin–orbit coupling or phonons, as the bare bands' conductivity masses, averaged over each edge's carriers at 300 K", "program": "The DFT code and BoltzTraP2 26.3.1"}, "notes": ["A carrier's mass is the harmonic mean over directions.", "The distance to the next band is the least at one k-point, among the states within 0.1 eV of the edge.", "The masses are averaged over magnetic domains.", "The moments are held in their order, which a real crystal may have lost at 300 K. Another order, even of nearly the same energy, can halve or double a heavy mass.", "These masses can depend strongly on the U, and with the same U two codes differed by a quarter in one of our tests. Real carriers in such a crystal may hop as small polarons, which are left out.", "The remaining notes are on the crystal's structure and ground state.", "A real form can lie above another if it is made at high pressure or temperature. DFT can also misrank two forms, as r²SCAN puts rutile above anatase, and hcp Co above bcc.", "r²SCAN+U can choose the wrong magnetic order, or give one to a crystal that really has none.", "A U can give moments to a compound with one d electron that really has none, as it does the metal SrVO₃, and VO₂, whose ions really pair."], "caution": "Some of these results are doubtful; see the notes after them.", "structure": {"cell": {"a": 7.846, "b": 2.881, "c": 8.173}, "sites": [["Ti", "4c", 0.0249, 0.25, 0.1841], ["Ti", "4c", 0.1926, 0.25, 0.5173], ["O", "4c", 0.1213, 0.25, 0.9471], ["O", "4c", 0.29, 0.25, 0.1893], ["O", "4c", 0.4436, 0.25, 0.8749]], "relaxed_in": "r²SCAN+U (U = 1.4 eV on Ti)", "starting_structure": "a calculated one from the Materials Project"}, "values": {"electron_mass_mₑ": 3.3, "electron_masses_by_direction_mₑ": {"along c": 2.0, "along b": 3.3, "along a": 9.2}, "electron_density_of_states_mass_mₑ": 5.0, "effective_density_of_conduction_states_at_300_K_per_cm3": 2.8e+20, "distance_to_the_next_conduction_band_of_its_spin_eV": 0.0, "hole_mass_mₑ": 3.7, "hole_masses_by_direction_mₑ": {"along b": 2.7, "along a": 3.0, "along c": 8.8}, "hole_density_of_states_mass_mₑ": 3.8, "effective_density_of_valence_states_at_300_K_per_cm3": 1.9e+20, "distance_to_the_next_valence_band_of_its_spin_eV": 0.0}, "ground_state": {"method": "r²SCAN+U", "program": "dft", "energy_above_hull_meV_per_atom": 63, "magnetic_order": "antiferromagnetic"}, "notes_on_the_results": {"notes": ["The magnetic cell is twice as large as the crystal's primitive cell. That folds the bands, so the next band can be the same one, brought from another wavevector.", "The remaining notes are on the crystal's structure and ground state.", "The crystal lies 63 meV per atom above another structure of this formula, one from OQMD in space group Immm."], "on_the_method": {"known_error": "We have no test on magnets or on bands as narrow as its electrons' and holes', whose masses depend strongly on the functional and the U, and whose real carriers often hop as small polarons."}}, "run_times": {"this_property": ["r²SCAN+U single point with band energies, 7 runs (40 atoms, 120 k-points, spin-polarised): from 79 s (bands at 1 k-point) to 6.0 min (bands at 320 k-points) on 16 vCPUs, summing to 27 min.", "BoltzTraP2, band interpolation and Boltzmann transport (40 atoms, 22 bands, 555 irreducible k-points): 27 s on 4 vCPUs (AMD EPYC).", "Together these used 7.3 vCPU-hours."]}}